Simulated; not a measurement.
{"formula": "Li3Tl2NiO6", "space_group": "C2/m", "property": "refractive index and optical absorption", "method": {"name": "r²SCAN+U by independent particles, moved to HSE06's gap, without excitons, local fields, phonons or spin–orbit coupling", "program": "dft", "known_error": "We have no test on magnets, and in our tests on 54 other crystals with direct gaps over 1.2 eV, it missed the refractive index measured below the gap by 3% on average."}, "notes": ["The onsets share the error of HSE06's gap. In our tests on 44 magnetic insulators of 3d metals, HSE06 missed the measured gap, mostly an edge of absorption, by 0.7 eV on average, and was usually too wide.", "The remaining notes are on the crystal's structure and ground state.", "In our tests on oxides, the gap in r²SCAN with a U missed measured ones by 0.5 eV on average, and was about as often too wide as too narrow.", "r²SCAN+U can choose the wrong magnetic order, or give one to a crystal that really has none."], "caution": "Some of these results are doubtful; see the notes after them.", "structure": {"cell": {"a": 5.41, "b": 9.812, "c": 5.117, "beta": 107.11}, "sites": [["Li", "2a", 0, 0, 0], ["Li", "4g", 0, 0.3687, 0], ["Tl", "4h", 0, 0.1707, 0.5], ["Ni", "2d", 0, 0.5, 0.5], ["O", "4i", 0.2829, 0, 0.7283], ["O", "8j", 0.225, 0.3533, 0.7426]], "relaxed_in": "r²SCAN+U (U = 2.4 eV on Ni)", "starting_structure": "a calculated one from the Alexandria database"}, "values": {"refractive_index_at_long_wavelengths": 2.25, "electronic_permittivity": 5.06, "refractive_index_at_589_nm": 2.42, "refractive_index_at_589_nm_by_polarisation": {"at 42° from c": 2.29, "along b": 2.43, "at 25° from a": 2.53}, "birefringence_at_long_wavelengths": 0.236, "birefringence_at_589_nm": 0.241, "abbe_number": null, "onset_of_direct_absorption_at_1_per_μm_eV": 2.26, "onset_above_band_gap_eV": 0.23, "onset_of_direct_absorption_at_10_per_μm_eV": 3.1, "direct_absorption_at_589_nm_per_μm": 0, "efficiency_of_an_ideal_solar_cell_0.5_μm_thick_by_direct_absorption_percent": 12.1}, "ground_state": {"method": "r²SCAN+U", "program": "dft", "energy_above_hull_meV_per_atom": 68, "magnetic_order": "antiferromagnetic"}, "notes_on_the_results": {"notes": ["Every transition is moved up by 1.40 eV, which makes the least direct gap 2.23 eV, as in HSE06. The band gap in HSE06 is 2.03 eV, and without phonons nothing is absorbed between the two.", "The transition across r²SCAN+U's least direct gap is weak: its Kane energy 2|p|²/m is 0.01 eV, as a mean over polarisations. No transition at that point up to 3.0 eV higher has a mean Kane energy of 1 eV.", "Some polarisation reaches 1 per μm at 2.23 eV, and at 2.85 eV all of them do, a spread of 0.62 eV. The first polarisation lies along b and the last nearly perpendicular to the ab plane, 90° apart. In between, the strongest absorption falls back to 0.01 per μm, at 2.70 eV.", "Up to 9 eV, the mean ε₂, smoothed by 0.1 eV, has peaks of 0.44 at 2.4 eV and 5.9 at 5.1 eV.", "The mean index rises by 0.0683 from 656 to 486 nm, for an Abbe number of 20.8, which doesn't count, since the crystal absorbs at or near those wavelengths.", "Sunlight (AM1.5G) offers 13.9 mA/cm² above the band gap of 2.03 eV, of which a film 500 nm thick on a mirror, with no reflection at its front, absorbs 7.7 by direct transitions. With only the radiative loss of a perfect absorber with that gap, a film's efficiency would be 12.1%. That is as uncertain as the absorption near the edge.", "The shift exceeds the gap that it corrects, so the strength of the absorption near the edge is uncertain. Where that absorption is strong, the index is uncertain too, even at long wavelengths. In a magnet one shift for all transitions is crude, and those within an ion's own shell, which colour many such crystals, are missing. If p, d or f levels of Tl form a band edge, spin–orbit coupling mixes them, which can brighten a weak or forbidden transition, though not one that parity forbids, and can shrink the spread between polarisations."]}, "run_times": {"this_property": ["HSE06 single point with band energies (24 atoms, 36 k-points, bands at 8 k-points, spin-polarised): 63 s on 16 vCPUs (Intel Xeon).", "r²SCAN+U single point with independent-particle optics (24 atoms, 144 k-points, 161 bands, k·p interpolation between the k-points, spin-polarised): 35 s on 16 vCPUs (AMD EPYC).", "r²SCAN+U single point with independent-particle optics (24 atoms, 144 k-points, 1 k-point for the optics, 40 empty bands, spin-polarised): 37 s on 16 vCPUs (Intel Xeon).", "Together these used 36 vCPU-minutes."]}}